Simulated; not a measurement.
{"material": "amorphous Mg₀.₇Y₀.₃O₁.₁₅ on Si", "family": "amorphous insulators on silicon, germanium and other cubic channels", "design": {"channel": "Si", "host": "Mg", "guest": "Y", "share": 0.3, "nitrogen": 0}, "what": "one periodic stack of amorphous Mg₀.₇Y₀.₃O₁.₁₅ and Si(001), with two interfaces", "formula": "Mg42Y18O85Si88", "method": "A stack is periodic, with two abrupt interfaces on Si(001), and has no native oxide, interlayer, hydrogen or fixed charge. The insulator has just enough extra anions to take the electrons of the faces' cut bonds. The insulator was melted and quenched between the faces by the learned potential PET-MAD, with every mass set to 25 u, under restraints that keep the channel whole, its back bonds free of anions, the anions apart and the film unpolarised. Then r²SCAN relaxed it for up to about eight steps at one k-point, with the channel's inner planes held, and lined up the two sides by the potentials at their atoms. The insulator's edges are medians over 6 cells of the glass alone, which PET-MAD quenched and r²SCAN relaxed. They are from PBE0 with 1/ε∞ of exact exchange, in one snapshot of PET-MAD's zero-point and 300 K vibrations. The channel's edges are HSE06's at r²SCAN's lattice, with the valence edge raised as spin–orbit coupling raises r²SCAN's. The code is our DFT code, but for the channel's lattice and spin–orbit shift and the glass's ε∞, which are VASP's.", "check_against_measurements": {"summary": "This method failed its check, against internal photoemission from one group on 12 channels and photoemission from seven groups on silicon. Between channels, a change in the insulator's conduction edge over the channel's valence edge was 0.68 eV off (root mean square), where 0.5 was allowed and predicting no change gives 0.70. A change of insulator was 0.69 eV off for electrons, against 0.64, and 0.87 for holes, against 0.92. Without silica, both were about twice as far off as predicting no change. Against internal photoemission, the conduction edges of insulators other than silica lay 0.5 eV too low on silicon, on average, and 0.5 eV too high on germanium. Barriers for holes were 0.7 eV too high on average, and Al₂O₃'s and HfO₂'s on silicon 0.9 to 2.3 eV too high. Nine of the alloy channels weren't compared, SiGe among them. The channel's gap, which the barrier for electrons subtracts, is unchecked, as are the density, the permittivity and the bonds.", "properties": {}}, "caveats": ["The potential feels no long-range field, and it sets where the ions near the interface end up, and so the interface's dipole. Melting eight pairs again in r²SCAN moved their mean barriers by up to 0.7 eV, and the standard errors leave that out.", "A stack has a gap if r²SCAN gives it over 0.3 eV at its one k-point. The others are averaged in, and the mean is unsound if they are the majority.", "By our own rule, a cell is partly crystallised if its cations' strongest Bragg peak is over half a perfect crystal's. Glassy ones have 0.15 to 0.4 of it, and some lie between.", "The hybrid's gaps of these glasses can miss those of real films by about 2 eV either way. Silica's is 9.9 eV against a measured 8.9 (Afanas'ev and Stesmans, 2000)."], "against_photoemission": "This very pair wasn't compared. In the check's MgO on Si, the insulator's conduction edge over the channel's valence edge is 0.80 eV below one group's measured value, and the barrier for holes is 0.31 eV above what follows from that group's gap of the insulator. This design may miss by another amount.", "this_stack": {"electron_barrier_ev": 1.619, "hole_barrier_ev": 2.939, "r2scan_gap_at_one_k_point_ev": 1.213}, "mean_of_all_stacks": {"electron_barrier_ev": 1.595, "hole_barrier_ev": 2.962, "percent_with_a_gap": 100.0}, "partly_crystallised": false, "strongest_bragg_peak_of_the_cations": 0.183, "mean_atom_of_the_channel_faces": {"bonds_to_insulator_anions": 2.0, "bonds_to_insulator_cations": 0.0, "bonds_along_the_face": 0.0, "share_with_under_four_bonds": 0.0}, "largest_force_left_ev_angstrom": 0.051, "quench_ps": 14.7, "structure_from_learned_potential": {"lattice_angstrom": [[10.88, 0.0, 0.0], [0.0, 10.88, 0.0], [0.0, 0.0, 31.376]], "sites_fractional": [["Si", 0.0178, 0.0387, 0.4348], ["Si", 0.2362, 0.2418, 0.4332], ["Si", 0.9736, 0.4928, 0.4321], ["Si", 0.27, 0.782, 0.4315], ["Si", 0.4768, 0.9937, 0.4325], ["Si", 0.7762, 0.2729, 0.4381], ["Si", 0.5124, 0.5364, 0.4349], ["Si", 0.7306, 0.7356, 0.4306], ["Si", 0.1252, 0.3851, 0.3922], ["Si", 0.369, 0.1282, 0.3885], ["Si", 0.1194, 0.8854, 0.3924], ["Si", 0.373, 0.6346, 0.389], ["Si", 0.6195, 0.3759, 0.3964], ["Si", 0.8746, 0.1351, 0.3905], ["Si", 0.625, 0.8856, 0.3914], ["Si", 0.8678, 0.6262, 0.3869], ["Si", 0.0042, 0.2557, 0.3472], ["Si", 0.2469, 0.0006, 0.3461], ["Si", 0.0005, 0.7525, 0.3477], ["Si", 0.2508, 0.503, 0.3473], ["Si", 0.5015, 0.2526, 0.3486], ["Si", 0.7526, 0.0042, 0.3477], ["Si", 0.5039, 0.7564, 0.3466], ["Si", 0.7436, 0.4951, 0.3471], ["Si", 0.125, 0.125, 0.3034], ["Si", 0.375, 0.375, 0.3034], ["Si", 0.125, 0.625, 0.3034], ["Si", 0.375, 0.875, 0.3034], ["Si", 0.625, 0.125, 0.3034], ["Si", 0.875, 0.375, 0.3034], ["Si", 0.625, 0.625, 0.3034], ["Si", 0.875, 0.875, 0.3034], ["Si", 0.0, 0.0, 0.2601], ["Si", 0.25, 0.25, 0.2601], ["Si", 0.0, 0.5, 0.2601], ["Si", 0.25, 0.75, 0.2601], ["Si", 0.5, 0.0, 0.2601], ["Si", 0.75, 0.25, 0.2601], ["Si", 0.5, 0.5, 0.2601], ["Si", 0.75, 0.75, 0.2601], ["Si", 0.125, 0.375, 0.2167], ["Si", 0.375, 0.125, 0.2167], ["Si", 0.125, 0.875, 0.2167], ["Si", 0.375, 0.625, 0.2167], ["Si", 0.625, 0.375, 0.2167], ["Si", 0.875, 0.125, 0.2167], ["Si", 0.625, 0.875, 0.2167], ["Si", 0.875, 0.625, 0.2167], ["Si", 0.0, 0.25, 0.1734], ["Si", 0.25, 0.0, 0.1734], ["Si", 0.0, 0.75, 0.1734], ["Si", 0.25, 0.5, 0.1734], ["Si", 0.5, 0.25, 0.1734], ["Si", 0.75, 0.0, 0.1734], ["Si", 0.5, 0.75, 0.1734], ["Si", 0.75, 0.5, 0.1734], ["Si", 0.125, 0.125, 0.13], ["Si", 0.375, 0.375, 0.13], ["Si", 0.125, 0.625, 0.13], ["Si", 0.375, 0.875, 0.13], ["Si", 0.625, 0.125, 0.13], ["Si", 0.875, 0.375, 0.13], ["Si", 0.625, 0.625, 0.13], ["Si", 0.875, 0.875, 0.13], ["Si", 0.0003, 0.9995, 0.0872], ["Si", 0.2531, 0.2486, 0.0887], ["Si", 0.0045, 0.4978, 0.0837], ["Si", 0.2575, 0.7407, 0.0853], ["Si", 0.5118, 0.9895, 0.0871], ["Si", 0.7548, 0.2438, 0.0851], ["Si", 0.5011, 0.4968, 0.0865], ["Si", 0.7639, 0.7374, 0.0859], ["Si", 0.1355, 0.3697, 0.0422], ["Si", 0.3876, 0.1255, 0.0497], ["Si", 0.131, 0.8739, 0.0469], ["Si", 0.3791, 0.6112, 0.0387], ["Si", 0.627, 0.3704, 0.0441], ["Si", 0.8768, 0.1147, 0.0395], ["Si", 0.6396, 0.8592, 0.0434], ["Si", 0.8865, 0.6178, 0.0353], ["Si", 0.0272, 0.2261, 0.001], ["Si", 0.2472, 0.0198, 0.01], ["Si", 0.014, 0.7697, 0.996], ["Si", 0.2861, 0.4511, 0.994], ["Si", 0.4959, 0.2482, 0.0018], ["Si", 0.7846, 0.9533, 0.9969], ["Si", 0.5302, 0.7202, 0.9998], ["Si", 0.7264, 0.5024, 0.9963], ["O", 0.6872, 0.3099, 0.7942], ["O", 0.1072, 0.0825, 0.7094], ["O", 0.5048, 0.3408, 0.5438], ["O", 0.3091, 0.9856, 0.9642], ["O", 0.1293, 0.1377, 0.4474], ["Y", 0.0169, 0.4801, 0.8332], ["Y", 0.081, 0.9104, 0.8412], ["O", 0.7635, 0.417, 0.9561], ["O", 0.0202, 0.6491, 0.6894], ["O", 0.9074, 0.1322, 0.7722], ["O", 0.4663, 0.5553, 0.8423], ["Mg", 0.8156, 0.2863, 0.6565], ["Mg", 0.9098, 0.0116, 0.7267], ["O", 0.7091, 0.054, 0.7217], ["O", 0.9956, 0.7742, 0.5273], ["Mg", 0.5384, 0.4274, 0.6524], ["O", 0.6928, 0.6529, 0.88], ["Mg", 0.6261, 0.9765, 0.8467], ["Y", 0.6708, 0.4777, 0.8463], ["Y", 0.0644, 0.4001, 0.589], ["O", 0.7198, 0.9846, 0.9517], ["O", 0.9017, 0.4303, 0.6364], ["O", 0.2669, 0.221, 0.8831], ["O", 0.2057, 0.808, 0.7111], ["O", 0.8581, 0.3662, 0.8682], ["Mg", 0.6634, 0.2314, 0.9168], ["Y", 0.8901, 0.1938, 0.8383], ["Mg", 0.4324, 0.0143, 0.5293], ["Mg", 0.8734, 0.8867, 0.5106], ["Y", 0.1071, 0.6728, 0.7512], ["O", 0.6251, 0.5887, 0.6406], ["O", 0.3891, 0.3293, 0.6408], ["Mg", 0.3676, 0.9619, 0.8428], ["Mg", 0.8837, 0.1424, 0.5261], ["O", 0.0776, 0.7164, 0.8186], ["O", 0.28, 0.2749, 0.4816], ["Y", 0.4996, 0.7291, 0.8866], ["O", 0.2489, 0.0106, 0.5311], ["O", 0.0709, 0.2841, 0.814], ["Y", 0.4084, 0.452, 0.7688], ["Mg", 0.1042, 0.6194, 0.524], ["Mg", 0.238, 0.2056, 0.821], ["O", 0.1313, 0.28, 0.6517], ["O", 0.8476, 0.334, 0.7181], ["O", 0.8374, 0.5562, 0.8065], ["O", 0.3057, 0.691, 0.8987], ["O", 0.8916, 0.7829, 0.6348], ["O", 0.386, 0.8755, 0.4489], ["Y", 0.1581, 0.1108, 0.9195], ["O", 0.7919, 0.7722, 0.4751], ["Mg", 0.9321, 0.4926, 0.6969], ["O", 0.0274, 0.2292, 0.5486], ["Mg", 0.8708, 0.6333, 0.514], ["Mg", 0.4434, 0.9325, 0.6557], ["Y", 0.1211, 0.7594, 0.6458], ["O", 0.9938, 0.0655, 0.8806], ["O", 0.5646, 0.33, 0.8796], ["Mg", 0.2693, 0.8288, 0.9348], ["O", 0.9688, 0.552, 0.5624], ["O", 0.5106, 0.0697, 0.4751], ["Mg", 0.8697, 0.7444, 0.696], ["O", 0.175, 0.5622, 0.6307], ["Y", 0.2532, 0.4427, 0.6772], ["Mg", 0.285, 0.6553, 0.8336], ["Mg", 0.5223, 0.984, 0.9472], ["O", 0.8839, 0.8404, 0.8668], ["O", 0.402, 0.795, 0.8234], ["Y", 0.056, 0.2689, 0.7448], ["Mg", 0.6424, 0.9596, 0.574], ["Mg", 0.6903, 0.074, 0.6598], ["O", 0.2173, 0.0227, 0.8015], ["Y", 0.4061, 0.7245, 0.5173], ["O", 0.2191, 0.9386, 0.8865], ["O", 0.6142, 0.9259, 0.6349], ["O", 0.4797, 0.7973, 0.959], ["Mg", 0.2266, 0.9708, 0.7397], ["Mg", 0.2543, 0.9493, 0.5911], ["Y", 0.3045, 0.1709, 0.6777], ["Mg", 0.493, 0.2226, 0.6001], ["O", 0.6297, 0.6149, 0.9821], ["O", 0.9712, 0.016, 0.4838], ["Mg", 0.5795, 0.5034, 0.5423], ["Y", 0.3607, 0.4004, 0.882], ["O", 0.5227, 0.7709, 0.7274], ["Mg", 0.2915, 0.6057, 0.589], ["Mg", 0.0525, 0.1144, 0.6493], ["Y", 0.8288, 0.7548, 0.8046], ["Mg", 0.9085, 0.9447, 0.609], ["O", 0.7852, 0.5967, 0.7131], ["O", 0.8167, 0.9923, 0.5568], ["O", 0.5085, 0.8581, 0.5495], ["O", 0.2387, 0.4748, 0.9466], ["Mg", 0.3521, 0.4047, 0.5168], ["Y", 0.8197, 0.5996, 0.6087], ["Mg", 0.1543, 0.5993, 0.9141], ["Mg", 0.7572, 0.4676, 0.7579], ["O", 0.2236, 0.7358, 0.4783], ["Mg", 0.5864, 0.2074, 0.5109], ["O", 0.1374, 0.118, 0.993], ["Y", 0.5549, 0.959, 0.7517], ["O", 0.0919, 0.9574, 0.6187], ["O", 0.4566, 0.6068, 0.569], ["Mg", 0.8564, 0.6876, 0.9001], ["O", 0.1088, 0.7432, 0.957], ["O", 0.2706, 0.3098, 0.7309], ["O", 0.2207, 0.4907, 0.5454], ["O", 0.392, 0.0137, 0.7117], ["O", 0.395, 0.3483, 0.9832], ["O", 0.4339, 0.5254, 0.6965], ["O", 0.7244, 0.5976, 0.5481], ["O", 0.6383, 0.2569, 0.645], ["Mg", 0.9174, 0.4049, 0.9255], ["Mg", 0.1593, 0.1597, 0.5141], ["Mg", 0.5439, 0.2312, 0.8255], ["O", 0.5935, 0.5441, 0.7684], ["O", 0.0048, 0.5632, 0.4751], ["O", 0.7519, 0.2172, 0.486], ["O", 0.2026, 0.5029, 0.8558], ["O", 0.9189, 0.8391, 0.7472], ["O", 0.0536, 0.4721, 0.7473], ["O", 0.4574, 0.5249, 0.4836], ["O", 0.2991, 0.6176, 0.7653], ["O", 0.5034, 0.9347, 0.8884], ["Mg", 0.5266, 0.7231, 0.6114], ["O", 0.2405, 0.766, 0.563], ["Mg", 0.7557, 0.2077, 0.7497], ["O", 0.3629, 0.064, 0.6214], ["Mg", 0.8421, 0.9837, 0.9037], ["O", 0.5521, 0.1684, 0.9625], ["Mg", 0.3647, 0.7123, 0.7061], ["O", 0.9801, 0.5611, 0.9027], ["O", 0.6531, 0.8423, 0.803], ["Mg", 0.1447, 0.8625, 0.5192], ["O", 0.6202, 0.6385, 0.4433], ["O", 0.5092, 0.062, 0.8098], ["O", 0.8732, 0.0974, 0.6516], ["O", 0.8767, 0.3822, 0.4446], ["Mg", 0.5191, 0.7045, 0.7885], ["O", 0.3694, 0.7708, 0.6428], ["O", 0.5583, 0.107, 0.5595], ["O", 0.7318, 0.1038, 0.8733], ["O", 0.3849, 0.3101, 0.8154], ["O", 0.9001, 0.8626, 0.9775], ["Mg", 0.607, 0.6204, 0.7056], ["O", 0.0027, 0.2627, 0.9515]]}, "structure_after_r2scan": {"lattice_angstrom": [[10.88, 0.0, 0.0], [0.0, 10.88, 0.0], [0.0, 0.0, 31.376]], "sites_fractional": [["Si", 0.012, 0.0386, 0.4338], ["Si", 0.2314, 0.2405, 0.4332], ["Si", 0.9698, 0.4908, 0.4331], ["Si", 0.2648, 0.7806, 0.4299], ["Si", 0.4712, 0.9911, 0.4322], ["Si", 0.7711, 0.2729, 0.4375], ["Si", 0.5063, 0.5352, 0.4343], ["Si", 0.7243, 0.7335, 0.4305], ["Si", 0.1225, 0.3858, 0.3927], ["Si", 0.3656, 0.128, 0.3888], ["Si", 0.115, 0.8855, 0.3918], ["Si", 0.3693, 0.634, 0.3882], ["Si", 0.6155, 0.3758, 0.3964], ["Si", 0.8697, 0.1356, 0.3899], ["Si", 0.6218, 0.8851, 0.3915], ["Si", 0.8652, 0.6252, 0.3878], ["Si", 0.0032, 0.2551, 0.3472], ["Si", 0.2452, 0.9999, 0.3459], ["Si", 0.998, 0.7502, 0.3476], ["Si", 0.2488, 0.5011, 0.3469], ["Si", 0.4998, 0.2509, 0.3483], ["Si", 0.7506, 0.0023, 0.3473], ["Si", 0.5025, 0.7551, 0.3464], ["Si", 0.7425, 0.4944, 0.3472], ["Si", 0.125, 0.125, 0.3034], ["Si", 0.375, 0.375, 0.3034], ["Si", 0.125, 0.625, 0.3034], ["Si", 0.375, 0.875, 0.3034], ["Si", 0.625, 0.125, 0.3034], ["Si", 0.875, 0.375, 0.3034], ["Si", 0.625, 0.625, 0.3034], ["Si", 0.875, 0.875, 0.3034], ["Si", 0.0, 0.0, 0.2601], ["Si", 0.25, 0.25, 0.2601], ["Si", 0.0, 0.5, 0.2601], ["Si", 0.25, 0.75, 0.2601], ["Si", 0.5, 0.0, 0.2601], ["Si", 0.75, 0.25, 0.2601], ["Si", 0.5, 0.5, 0.2601], ["Si", 0.75, 0.75, 0.2601], ["Si", 0.125, 0.375, 0.2167], ["Si", 0.375, 0.125, 0.2167], ["Si", 0.125, 0.875, 0.2167], ["Si", 0.375, 0.625, 0.2167], ["Si", 0.625, 0.375, 0.2167], ["Si", 0.875, 0.125, 0.2167], ["Si", 0.625, 0.875, 0.2167], ["Si", 0.875, 0.625, 0.2167], ["Si", 0.0, 0.25, 0.1734], ["Si", 0.25, 0.0, 0.1734], ["Si", 0.0, 0.75, 0.1734], ["Si", 0.25, 0.5, 0.1734], ["Si", 0.5, 0.25, 0.1734], ["Si", 0.75, 0.0, 0.1734], ["Si", 0.5, 0.75, 0.1734], ["Si", 0.75, 0.5, 0.1734], ["Si", 0.125, 0.125, 0.13], ["Si", 0.375, 0.375, 0.13], ["Si", 0.125, 0.625, 0.13], ["Si", 0.375, 0.875, 0.13], ["Si", 0.625, 0.125, 0.13], ["Si", 0.875, 0.375, 0.13], ["Si", 0.625, 0.625, 0.13], ["Si", 0.875, 0.875, 0.13], ["Si", 0.9993, 0.0009, 0.0872], ["Si", 0.2514, 0.2499, 0.0889], ["Si", 0.003, 0.4986, 0.0842], ["Si", 0.2559, 0.743, 0.0853], ["Si", 0.5095, 0.9914, 0.0871], ["Si", 0.7538, 0.2445, 0.0856], ["Si", 0.4985, 0.4992, 0.0866], ["Si", 0.7622, 0.7386, 0.0855], ["Si", 0.1335, 0.3723, 0.0428], ["Si", 0.3832, 0.1255, 0.0497], ["Si", 0.1294, 0.8761, 0.0466], ["Si", 0.3775, 0.6167, 0.0382], ["Si", 0.623, 0.3692, 0.0456], ["Si", 0.8747, 0.1169, 0.0396], ["Si", 0.6366, 0.8625, 0.0436], ["Si", 0.8838, 0.616, 0.0352], ["Si", 0.0255, 0.229, 0.0018], ["Si", 0.2431, 0.0229, 0.0087], ["Si", 0.0074, 0.7725, 0.9974], ["Si", 0.2821, 0.4577, 0.9953], ["Si", 0.4893, 0.2521, 0.0026], ["Si", 0.7791, 0.9578, 0.997], ["Si", 0.5321, 0.7227, 0.9992], ["Si", 0.7204, 0.4989, 0.9975], ["O", 0.6855, 0.3092, 0.7967], ["O", 0.1091, 0.0853, 0.7069], ["O", 0.4955, 0.3389, 0.5432], ["O", 0.3087, 0.9865, 0.9638], ["O", 0.1232, 0.1373, 0.4468], ["Y", 0.9994, 0.4909, 0.8384], ["Y", 0.0621, 0.9239, 0.8385], ["O", 0.7492, 0.4108, 0.9567], ["O", 0.994, 0.6597, 0.6921], ["O", 0.892, 0.1304, 0.7697], ["O", 0.458, 0.5711, 0.8433], ["Mg", 0.8002, 0.2847, 0.6569], ["Mg", 0.864, 0.0114, 0.724], ["O", 0.6794, 0.0624, 0.7219], ["O", 0.986, 0.7748, 0.527], ["Mg", 0.5178, 0.426, 0.6498], ["O", 0.6902, 0.6602, 0.8781], ["Mg", 0.6087, 0.987, 0.8466], ["Y", 0.657, 0.4875, 0.8442], ["Y", 0.0513, 0.3968, 0.5873], ["O", 0.7162, 0.992, 0.9516], ["O", 0.8874, 0.4234, 0.6341], ["O", 0.2472, 0.2349, 0.881], ["O", 0.1914, 0.8015, 0.7115], ["O", 0.8468, 0.3767, 0.8704], ["Mg", 0.6561, 0.2536, 0.9187], ["Y", 0.8685, 0.2099, 0.8345], ["Mg", 0.42, 0.0115, 0.5298], ["Mg", 0.8645, 0.887, 0.51], ["Y", 0.0988, 0.6624, 0.7503], ["O", 0.6059, 0.5851, 0.6379], ["O", 0.3738, 0.3235, 0.6384], ["Mg", 0.3498, 0.9726, 0.8416], ["Mg", 0.8731, 0.1417, 0.5248], ["O", 0.0484, 0.7274, 0.8145], ["O", 0.2728, 0.2735, 0.482], ["Y", 0.4938, 0.7425, 0.8848], ["O", 0.2367, 0.0074, 0.5301], ["O", 0.0517, 0.3019, 0.8103], ["Y", 0.3928, 0.4461, 0.7646], ["Mg", 0.0961, 0.6207, 0.5263], ["Mg", 0.2242, 0.2195, 0.8181], ["O", 0.1168, 0.2747, 0.6492], ["O", 0.8372, 0.3348, 0.7179], ["O", 0.8318, 0.5568, 0.8025], ["O", 0.2983, 0.7033, 0.8987], ["O", 0.8707, 0.7783, 0.6334], ["O", 0.381, 0.8722, 0.448], ["Y", 0.1388, 0.1243, 0.9168], ["O", 0.7825, 0.771, 0.4754], ["Mg", 0.9219, 0.4917, 0.6927], ["O", 0.0162, 0.2278, 0.5472], ["Mg", 0.8628, 0.6327, 0.5141], ["Mg", 0.4304, 0.9269, 0.6541], ["Y", 0.0946, 0.7568, 0.6464], ["O", 0.9768, 0.0832, 0.877], ["O", 0.5529, 0.3443, 0.8802], ["Mg", 0.2507, 0.8412, 0.9321], ["O", 0.9576, 0.554, 0.5634], ["O", 0.5023, 0.0648, 0.4755], ["Mg", 0.8396, 0.743, 0.6953], ["O", 0.1588, 0.5658, 0.6325], ["Y", 0.2288, 0.4337, 0.6768], ["Mg", 0.2788, 0.6613, 0.8342], ["Mg", 0.5117, 0.9908, 0.9472], ["O", 0.8716, 0.8533, 0.8677], ["O", 0.3822, 0.8076, 0.8204], ["Y", 0.045, 0.2622, 0.7412], ["Mg", 0.6304, 0.9584, 0.5733], ["Mg", 0.6684, 0.0752, 0.6595], ["O", 0.2006, 0.0342, 0.8001], ["Y", 0.3944, 0.7218, 0.516], ["O", 0.1972, 0.9506, 0.8855], ["O", 0.6024, 0.9242, 0.6342], ["O", 0.4914, 0.7999, 0.9575], ["Mg", 0.2148, 0.9686, 0.7387], ["Mg", 0.237, 0.9415, 0.59], ["Y", 0.2936, 0.1649, 0.676], ["Mg", 0.4795, 0.2223, 0.5982], ["O", 0.6281, 0.613, 0.983], ["O", 0.9635, 0.0148, 0.4827], ["Mg", 0.5679, 0.5018, 0.5406], ["Y", 0.3505, 0.4101, 0.8814], ["O", 0.5082, 0.7659, 0.7269], ["Mg", 0.2803, 0.6093, 0.5913], ["Mg", 0.0388, 0.1085, 0.6495], ["Y", 0.8125, 0.7588, 0.8059], ["Mg", 0.8909, 0.9405, 0.609], ["O", 0.7652, 0.5854, 0.7075], ["O", 0.8051, 0.9927, 0.5563], ["O", 0.497, 0.8539, 0.5498], ["O", 0.2342, 0.4833, 0.9478], ["Mg", 0.3411, 0.4054, 0.5178], ["Y", 0.8023, 0.5936, 0.6083], ["Mg", 0.1478, 0.6077, 0.9155], ["Mg", 0.7455, 0.4691, 0.7555], ["O", 0.2151, 0.7338, 0.4762], ["Mg", 0.5754, 0.2048, 0.5099], ["O", 0.1336, 0.1207, 0.9913], ["Y", 0.5349, 0.9552, 0.7532], ["O", 0.0737, 0.9528, 0.6183], ["O", 0.4421, 0.6026, 0.567], ["Mg", 0.8468, 0.7037, 0.903], ["O", 0.0986, 0.7499, 0.957], ["O", 0.2687, 0.299, 0.7307], ["O", 0.209, 0.4875, 0.5477], ["O", 0.3797, 0.006, 0.7103], ["O", 0.39, 0.3542, 0.9848], ["O", 0.4153, 0.5224, 0.6948], ["O", 0.7134, 0.5944, 0.5469], ["O", 0.6238, 0.2552, 0.6445], ["Mg", 0.9066, 0.4129, 0.9278], ["Mg", 0.1491, 0.1577, 0.5135], ["Mg", 0.5358, 0.2364, 0.8275], ["O", 0.5792, 0.538, 0.7681], ["O", 0.9996, 0.5601, 0.4765], ["O", 0.7422, 0.216, 0.485], ["O", 0.1888, 0.516, 0.8572], ["O", 0.8682, 0.845, 0.7452], ["O", 0.0729, 0.4611, 0.7282], ["O", 0.4484, 0.5219, 0.4825], ["O", 0.2913, 0.6155, 0.7679], ["O", 0.4853, 0.9465, 0.8881], ["Mg", 0.5143, 0.7222, 0.6081], ["O", 0.2275, 0.762, 0.5604], ["Mg", 0.7394, 0.2114, 0.7489], ["O", 0.3486, 0.0551, 0.6196], ["Mg", 0.8271, 0.0014, 0.901], ["O", 0.5445, 0.1759, 0.9623], ["Mg", 0.3515, 0.7093, 0.7028], ["O", 0.9685, 0.572, 0.9056], ["O", 0.6325, 0.8428, 0.8068], ["Mg", 0.1343, 0.8612, 0.516], ["O", 0.615, 0.6356, 0.4435], ["O", 0.4934, 0.0707, 0.8092], ["O", 0.8571, 0.0901, 0.656], ["O", 0.8746, 0.3785, 0.4458], ["Mg", 0.4935, 0.6992, 0.7875], ["O", 0.3576, 0.7654, 0.6404], ["O", 0.547, 0.1052, 0.5589], ["O", 0.7132, 0.1184, 0.8721], ["O", 0.3771, 0.3196, 0.8164], ["O", 0.892, 0.863, 0.9799], ["Mg", 0.5882, 0.6151, 0.7037], ["O", 0.9961, 0.271, 0.953]]}, "definitions": "The barrier for holes is the channel's valence edge less the insulator's, and that for electrons is the insulator's conduction edge less the channel's. By our own rule, the glass's valence edge passes over one filled level for every 20 anions, which in oxides usually puts it 0.2 to 0.7 eV under the highest, and with nitrogen can put it further. Its conduction edge passes over up to as many empty levels that are spread over fewer than ten atoms.", "run_times": ["r²SCAN and HSE06 on the channel's crystal in our DFT code (8 atoms): 26 s on 16 vCPUs (Intel Xeon).", "melt, quench and vibrations of the glass with PET-MAD, 6 runs (116 atoms): 1,567 to 2,259 s each on 4 vCPUs (AMD EPYC).", "r²SCAN relaxation of the glass in our DFT code, 6 runs (116 atoms): 139 to 597 s each on 16 vCPUs (AMD EPYC, Intel Xeon).", "levels of the glass in our DFT code, once with HSE06 and twice with dielectric-dependent PBE0, 6 runs (116 atoms): 293 to 658 s each on 16 vCPUs (AMD EPYC, Intel Xeon).", "melt and quench of the insulator on the channel with PET-MAD, 10 runs (233 atoms): 1,091 to 3,109 s each on 16 vCPUs (AMD EPYC, Intel Xeon).", "r²SCAN relaxation of the stack in our DFT code, 10 runs (233 atoms): 112 to 345 s each on 16 vCPUs (AMD EPYC, Intel Xeon)."]}